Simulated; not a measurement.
{"formula": "YZr2Fe9", "space_group": "R-3m", "property": "electric field gradients and quadrupole couplings", "method": {"name": "r²SCAN", "program": "dft", "known_error": "In our tests on 74 crystals, none a known magnet or with a U, 83 quadrupole couplings lay typically 10% from the measured ones, but small ones can be far off, and in four salts with nearly degenerate d orbitals Fe's Mössbauer splittings were mostly 1.6 to 3 times too large."}, "notes": ["The gradients are for atoms at rest. Vzz is the tensor's principal value of largest size. A coupling is the size of eQVzz/h, for the isotope's tabulated quadrupole moment Q (Stone, IAEA, INDC(NDS)-0833, 2021). A site's number counts its element's sites in the structure's order.", "At Y, Fe1, Fe2 and Fe3, a coarser mesh of k-points may change the gradient by up to a quarter, or by 0.04 × 10²¹ V/m² where it is small.", "The gradients are those of the magnetic state, whose order, uneven filling of the orbitals or slight distortion can give a site a gradient or an asymmetry that the structure's symmetry forbids. Where it makes a site's atoms differ, the largest is given. An NQR line leaves out the hyperfine field of that order, which would split it.", "The remaining notes are on the crystal's structure and ground state.", "r²SCAN can give a metal moments that are too large, or that the real one lacks, and can choose the wrong order."], "values": {"sites": {"Y": {"Vzz_1e21_V_per_m2": 5.03, "asymmetry": 0.0}, "Zr": {"Vzz_1e21_V_per_m2": 1.51, "asymmetry": 0.0, "Vzz_axis": "along c", "isotope": "91Zr", "quadrupole_coupling_size_MHz": 6.43, "highest_NQR_line_MHz": 1.93}, "Fe1": {"Vzz_1e21_V_per_m2": -5.61, "asymmetry": 0.0}, "Fe2": {"Vzz_1e21_V_per_m2": -7.0, "asymmetry": 0.0}, "Fe3": {"Vzz_1e21_V_per_m2": -5.12, "asymmetry": 0.6}}}, "structure": {"cell": {"a": 5.041, "c": 24.062}, "sites": [["Y", "3a", 0, 0, 0], ["Zr", "6c", 0, 0, 0.1428], ["Fe", "3b", 0, 0, 0.5], ["Fe", "6c", 0, 0, 0.3329], ["Fe", "18h", 0.166, 0.834, 0.2496]], "relaxed_in": "r²SCAN", "starting_structure": "a calculated one from the Alexandria database"}, "ground_state": {"method": "r²SCAN", "program": "dft", "energy_above_hull_meV_per_atom": 0, "magnetic_order": "ferrimagnetic"}, "run_times": {"this_property": ["r²SCAN single point with electric field gradients, 2 runs (12 atoms, spin-polarised): 23 s (500 k-points) and 42 s (1,323 k-points) on 16 vCPUs (AMD EPYC)."]}}